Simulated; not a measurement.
{"formula": "CePdIn4", "space_group": "Cmcm", "property": "relaxed structure and formation energy", "method": {"name": "r²SCAN", "program": "dft", "known_error": "On alloys and other crystals with few anions or none in our tests, it missed measured formation enthalpies by 0.05 eV per atom and volumes by 1.5% on average."}, "notes": ["A learned potential took the relaxation's first steps, and DFT finished it. No distortion of lower symmetry was looked for, except any that an order of spins or orbitals brings, so the crystal may be unstable against one.", "The hull is built from a list of measured and predicted phases of these elements, in the same method. Most of those were relaxed by a learned potential and then loosely by DFT, which in a few left the potential's cell as it was.", "In our tests the cohesive energies of 22 transition metals missed by 0.4 eV per atom on average, and a compound carries its elements' errors in proportion.", "The states at the Fermi level are averaged over about 0.1 eV.", "A label such as In1 counts that element's sites, in the structure's order.", "Our list of phases has no other structure of this formula, so none was compared.", "r²SCAN leaves the 4f electron of trivalent Ce at the Fermi level, which can make an insulator a metal. A partly filled 4f shell has several states in r²SCAN, and a calculation can end in one that is up to 0.1 eV per atom above the lowest.", "r²SCAN can give a metal moments that are too large, or that the real one lacks, and can choose the wrong order.", "The moment on Ce is the spin alone, without the orbital moment, which opposes the spin and is usually larger."], "caution": "Some of these results are doubtful; see the notes after them.", "structure": {"cell": {"a": 4.568, "b": 17.077, "c": 7.319}, "sites": [["Ce", "4c", 0, 0.3826, 0.25], ["Pd", "4c", 0, 0.724, 0.25], ["In", "4a", 0, 0, 0], ["In", "4c", 0, 0.5695, 0.25], ["In", "8f", 0, 0.184, 0.0476]], "relaxed_in": "r²SCAN", "before_relaxation": {"source": "a calculated one from the Materials Project", "space_group": "Cmcm", "cell": {"a": 4.617, "b": 17.12, "c": 7.347}, "sites": [["Ce", "4c", 0, 0.3823, 0.25], ["Pd", "4c", 0, 0.7245, 0.25], ["In", "4a", 0, 0, 0], ["In", "4c", 0, 0.5681, 0.25], ["In", "8f", 0, 0.1826, 0.0464]]}}, "values": {"formation_energy_eV_per_atom": -0.597, "energy_above_hull_meV_per_atom": 0, "cohesive_energy_eV_per_atom": 3.54, "band_gap_eV": 0.0, "states_at_fermi_level_per_eV_per_atom": 0.36, "unenhanced_sommerfeld_coefficient_mJ_per_K2_per_mol_of_atoms": 0.85, "density_g_per_cm3": 8.21, "volume_Å3_per_atom": 23.79, "magnetic_order": "antiferromagnetic", "kind_of_order_is_decided_in_this_method": false, "net_moment_μB_per_formula_unit": 0.0, "dimensions_of_bonding": 3, "is_polar": false, "nearest_neighbours_Å": {"Pd–In": 2.64, "In–In": 2.96, "Ce–In": 3.19}, "neighbours": {"Ce": "13 In at 3.19 to 3.75 Å and 2 Pd at 3.54 Å", "Pd": "7 In (1 at 2.64, 2 at 2.69 and 4 at 2.81 Å) and 2 Ce at 3.54 Å", "In1": "8 In (6 at 3.16 and 2 at 3.66 Å) and 4 Ce at 3.55 Å [distorted cuboctahedron]", "In2": "1 Pd at 2.64 Å, 8 In (4 at 3.16 and 4 at 3.35 Å) and 3 Ce (1 at 3.19 and 2 at 3.75 Å) [distorted cuboctahedron]", "In3": "3 Pd (1 at 2.69 and 2 at 2.81 Å), 6 In at 2.96 to 3.35 Å and 3 Ce (2 at 3.35 and 1 at 3.70 Å)"}, "lowest_mixture_of_other_formulas": [{"formula": "Ce5Pd2In19", "space_group": "P4/mmm", "share_of_atoms": 0.591, "formation_energy_eV_per_atom": -0.558, "structure_is_from": "OQMD"}, {"formula": "CePd2In4", "space_group": "Pnma", "share_of_atoms": 0.371, "formation_energy_eV_per_atom": -0.658, "structure_is_from": "the Materials Project"}, {"formula": "Pd2In3", "space_group": "P-3m1", "share_of_atoms": 0.038, "formation_energy_eV_per_atom": -0.556, "structure_is_from": "the Materials Project"}], "energy_above_that_mixture_meV_per_atom": -2}, "notes_on_the_results": {"notes": ["The formation energy is relative to fcc Ce, fcc Pd (ferromagnetic in r²SCAN, unlike the real metal; the moments lower it by about 10 meV per atom) and tetragonal In.", "The relaxed crystal is itself among the listed phases, one from the Materials Project, and the Materials Project or the COD lists a sample in its space group.", "The magnetic order is undecided, since the states that were compared may fill their orbitals differently."]}, "run_times": {"relaxation_and_ground_state": ["r²SCAN single point, 2 runs (12 atoms): 52 s (40 k-points, spin-polarised) and 58 s (162 k-points, light settings) on 4 vCPUs (AMD EPYC).", "r²SCAN single point, 12 runs (spin-polarised): from 56 s (24 atoms, 100 k-points, light settings) to 6.1 min (24 atoms, 180 k-points) on 16 vCPUs (AMD EPYC), summing to 28 min.", "r²SCAN relaxation (12 atoms, 160 k-points, spin-polarised, 7 steps): 2.6 min on 16 vCPUs (AMD EPYC).", "r²SCAN single point with band energies, with its SCF unconverged (24 atoms, 180 k-points, bands at 230 k-points, spin-polarised): 13 min on 16 vCPUs (AMD EPYC).", "r²SCAN single point with band energies (24 atoms, 180 k-points, bands at 230 k-points, spin-polarised): 9.4 min on 16 vCPUs (AMD EPYC).", "Together these used 14 vCPU-hours."]}}